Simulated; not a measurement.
{"material": "amorphous Ga₈Se₉₂", "family": "selector and phase-change alloys", "design": {"base": "Se", "second": "Ga", "second_percent": 8, "third": null, "third_percent": 0, "fourth": null, "fourth_percent": 0}, "nominal_atomic_percent": {"Ga": 8.0, "Se": 92.0}, "method": "One cell of this glass, which learned potentials quenched from the melt and DFT then relaxed. One cell's values scatter about the glass's. The melts were cooled under a load, which was chosen to bring six trial glasses near their measured densities. So fast a quench leaves more disorder than a real glass has, and the composition may really crystallise or unmix. VASP then calculated the cells in r²SCAN+rVV10 at one k-point, without spin. A cell counts as relaxed if no force is over 0.15 eV/Å. A learned potential proposes how the ions follow a strain or a field, and directions in which it slides are pinned. That can leave one cell's modulus a fifth too high. The moduli are Voigt's averages, an upper bound. Neighbours are counted within 0.4 Å of the sum of their covalent radii but not across four-membered rings, and their means are over the atoms. The mean bond length averages each kind of bond's median. The formation energy is from the elements' crystals and molecules, whose runs had their own cutoff and k-meshes, with no correction. The electrons' responses are plain r²SCAN's. The spectrum is of independent electrons on a finer mesh, with the empty bands raised by HSE06's shift. Tauc's line is fitted where α is 100,000 to 400,000 per cm. The index is at 1550 nm, from that spectrum alone. The index leaves out the defects' absorption, below the Tauc gap or under 0.25 eV in r²SCAN. A nearly gapless cell's index can be a fifth from the others'.", "check_against_measurements": {"summary": "Against measurements on chalcogenide films and glasses, this method's mean error, and its root-mean-square error in a change, were: density 3% low and 4% (32 cases, and 1 with no value); Young's modulus 14% low and 20% (32 cases); index 7% high and 11% (18 cases); dielectric constant κ 4% high and 24% (8 cases, and 2 with no value); Tauc gap 22% low and 29% (27 cases). Over amorphous materials of all sorts, they were 1% high and 2% for 50 bond lengths, and 1% high and 13% for 53 coordination numbers. Between like materials the Tauc gap did no better than predicting no change. There were too few cases to judge dielectric constant κ. No formation energy or thermal conductivity was compared.", "properties": {"density": {"bar": "met", "least_change_taken_as_resolved": "10%"}, "Young's modulus": {"bar": "missed, with an error in a change of 20%, against a bar of 13% and 44% for predicting no change", "least_change_taken_as_resolved": "22%"}, "refractive index": {"bar": "missed, with an error in a change of 11%, against a bar of 3.5% and 22% for predicting no change", "least_change_taken_as_resolved": "13%"}, "mean bond length": {"bar": "missed, with an error in a change of 2.7% among films, against a bar of 2% and 22% for predicting no change", "least_change_taken_as_resolved": "4%"}, "mean coordination number": {"bar": "missed, with an error in a change of 13% (15% among films), against a bar of 10% and 69% for predicting no change", "least_change_taken_as_resolved": "17%"}}, "failed": {"Tauc gap, between like materials": "an error in a change of 29%, against a bar of 9% and 24% for predicting no change"}}, "atoms_in_the_cell": {"Ga": 8, "Se": 92}, "density_g_per_cm3": 4.244, "youngs_modulus_gpa": 14.006, "mean_coordination": 2.24, "mean_bond_length_angstrom": 2.376, "formation_energy_ev_per_atom": -0.037, "bulk_modulus_gpa": 11.112, "shear_modulus_gpa": 5.429, "failures": [], "structure_from_the_learned_potential": {"cubic_cell_side_angstrom": 14.475, "positions_angstrom": {"Ga": [[1.925, 4.533, 10.399], [14.333, 4.243, 7.605], [1.928, 6.82, 7.715], [7.395, 7.966, 7.591], [4.609, 6.791, 9.962], [12.552, 4.739, 10.795], [0.056, 3.533, 13.284], [4.913, 6.204, 5.76]], "Se": [[9.134, 2.192, 0.179], [0.06, 6.259, 10.698], [4.963, 14.415, 3.277], [9.522, 14.158, 9.174], [9.385, 7.961, 0.128], [13.252, 10.853, 10.758], [1.69, 12.323, 11.362], [1.24, 1.085, 7.349], [9.727, 7.045, 12.435], [0.925, 4.045, 4.158], [13.341, 6.11, 2.091], [6.504, 7.444, 4.469], [12.319, 8.17, 2.351], [4.013, 4.935, 11.33], [13.962, 6.588, 8.067], [3.52, 11.182, 6.007], [9.622, 13.784, 2.664], [2.247, 4.348, 7.98], [12.5, 9.036, 11.99], [7.631, 9.481, 9.456], [5.101, 12.202, 7.435], [0.409, 13.406, 7.898], [4.797, 2.265, 7.892], [6.256, 7.871, 11.41], [13.198, 2.814, 9.314], [6.214, 1.456, 11.173], [2.26, 7.113, 14.178], [14.42, 10.107, 8.857], [10.221, 8.883, 11.093], [0.221, 13.771, 10.212], [7.352, 12.368, 11.445], [9.566, 0.481, 6.998], [3.059, 11.613, 14.43], [6.542, 1.086, 8.86], [10.605, 11.93, 12.746], [10.444, 11.971, 8.899], [1.601, 0.468, 14.278], [0.699, 6.307, 3.712], [3.041, 0.996, 8.873], [10.292, 3.984, 1.349], [9.611, 7.227, 6.891], [4.864, 4.048, 4.638], [8.451, 12.035, 1.591], [3.889, 13.031, 11.054], [10.041, 8.939, 5.357], [6.495, 10.976, 13.3], [11.316, 2.908, 7.695], [5.998, 6.003, 8.031], [2.733, 13.545, 3.159], [0.257, 6.022, 13.387], [12.23, 12.178, 1.464], [3.414, 1.282, 13.05], [2.834, 8.215, 9.39], [5.319, 0.639, 14.29], [4.902, 9.592, 12.419], [0.775, 2.444, 0.795], [4.137, 9.048, 2.348], [13.507, 3.572, 5.477], [7.119, 7.816, 0.601], [12.374, 13.022, 13.686], [10.655, 5.766, 9.712], [2.006, 9.771, 2.945], [8.822, 13.583, 12.742], [13.381, 0.785, 3.025], [5.146, 4.786, 0.132], [10.135, 7.892, 3.245], [12.845, 9.644, 7.119], [6.793, 5.654, 1.518], [2.801, 7.323, 5.573], [1.212, 10.588, 0.831], [8.717, 4.525, 4.855], [13.538, 10.913, 5.302], [14.182, 13.216, 2.188], [6.87, 3.223, 5.522], [7.029, 3.575, 11.769], [2.383, 13.186, 5.418], [10.26, 3.281, 3.521], [0.946, 2.557, 11.292], [12.62, 0.107, 5.201], [11.779, 12.444, 4.886], [9.655, 3.737, 9.117], [9.211, 3.026, 12.484], [7.856, 13.637, 5.862], [5.005, 1.777, 1.865], [6.277, 9.281, 5.92], [7.34, 10.912, 3.35], [4.779, 11.366, 9.607], [3.181, 5.622, 1.206], [5.266, 11.08, 2.033], [12.21, 3.967, 12.991], [8.759, 10.905, 7.742], [8.021, 0.478, 3.949]]}}, "structure_relaxed_by_dft": {"cubic_cell_side_angstrom": 14.52, "positions_angstrom": {"Ga": [[1.958, 4.672, 10.368], [14.367, 4.326, 7.627], [2.084, 6.736, 7.505], [7.569, 7.855, 7.613], [4.681, 6.738, 9.672], [12.64, 4.94, 10.76], [0.091, 3.803, 13.243], [5.184, 6.002, 5.684]], "Se": [[8.955, 2.14, 0.183], [0.129, 6.458, 10.54], [5.88, 14.508, 3.445], [9.58, 13.995, 9.799], [9.124, 8.023, 0.035], [13.328, 11.006, 11.128], [1.943, 12.461, 11.335], [1.253, 1.063, 7.346], [9.713, 7.047, 12.446], [0.572, 4.005, 4.155], [13.146, 6.13, 1.986], [6.738, 7.345, 4.415], [12.086, 8.171, 2.181], [4.065, 5.134, 11.285], [14.142, 6.719, 7.955], [3.471, 11.041, 5.633], [9.544, 13.857, 2.236], [2.253, 4.287, 7.967], [12.493, 9.142, 12.249], [7.542, 9.279, 9.606], [5.089, 12.139, 6.949], [0.377, 13.555, 8.147], [5.003, 2.105, 7.783], [6.332, 7.974, 11.182], [13.265, 2.91, 9.38], [5.988, 1.52, 11.424], [2.395, 7.261, 14.04], [14.388, 10.19, 9.152], [10.289, 8.931, 11.209], [0.252, 13.859, 10.461], [7.067, 12.401, 11.831], [9.687, 0.233, 7.541], [2.755, 12.329, 1.028], [6.446, 0.909, 9.208], [10.332, 11.873, 13.141], [10.687, 12.025, 9.169], [1.331, 0.747, 14.384], [0.462, 6.243, 3.544], [3.48, 0.692, 6.673], [10.086, 3.994, 1.233], [9.886, 7.436, 6.955], [5.343, 3.805, 4.686], [9.166, 11.456, 2.36], [3.881, 13.441, 10.485], [10.074, 9.017, 5.22], [5.878, 10.886, 13.349], [11.314, 2.868, 7.854], [6.216, 5.832, 7.976], [2.768, 13.839, 2.993], [0.328, 6.298, 13.295], [12.32, 12.262, 1.399], [3.323, 1.371, 13.301], [3.056, 8.293, 9.018], [5.072, 0.404, 0.055], [4.668, 9.577, 11.911], [0.647, 2.778, 0.806], [4.489, 9.086, 1.973], [13.253, 3.721, 5.604], [6.84, 7.736, 0.285], [12.147, 13.155, 13.696], [10.661, 5.868, 9.684], [2.428, 9.281, 3.028], [8.396, 13.35, 13.422], [13.132, 0.977, 3.173], [4.937, 4.635, 0.259], [9.941, 7.853, 3.195], [12.793, 9.875, 7.442], [6.679, 5.624, 1.417], [3.02, 6.969, 5.33], [1.244, 10.669, 1.441], [9.123, 4.482, 4.844], [13.423, 11.185, 5.598], [14.036, 13.538, 2.349], [7.382, 3.155, 5.68], [7.06, 3.565, 11.854], [1.93, 12.619, 4.781], [10.525, 3.236, 3.362], [1.059, 2.703, 11.334], [12.321, 0.278, 5.37], [11.621, 12.616, 5.037], [9.696, 3.766, 9.283], [9.225, 2.845, 12.489], [8.224, 13.117, 6.701], [5.3, 1.765, 2.026], [6.411, 9.121, 5.923], [7.336, 11.08, 3.708], [4.782, 11.647, 9.214], [3.08, 5.822, 1.2], [5.395, 11.262, 2.307], [12.281, 4.221, 12.958], [9.169, 11.118, 7.603], [8.199, 0.448, 3.763]]}}, "run_times": ["melt and quench on a learned NEP in LAMMPS, and an anneal on PET-MAD-S 1.6, 6 runs (100 atoms): 959 to 1,429 s each on 4 vCPUs (AMD EPYC).", "r²SCAN+rVV10 relaxation in VASP, 6 runs (100 atoms): 1,354 to 2,696 s each on 16 vCPUs (AMD EPYC).", "a step, with no result, 4 runs: 105 to 142 s each on 16 vCPUs (AMD EPYC, Intel Xeon).", "r²SCAN+rVV10 elastic constants in VASP, 6 runs (100 atoms): 1,281 to 1,993 s each on 16 vCPUs (AMD EPYC).", "HSE06 levels in VASP, 4 runs (100 atoms): 279 to 1,751 s each on 16 vCPUs (AMD EPYC).", "r²SCAN optical spectrum in VASP, 4 runs (100 atoms): 432 to 1,238 s each on 16 vCPUs (AMD EPYC, Intel Xeon)."]}